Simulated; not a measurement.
{"formula": "FeB4O7", "space_group": "P2_1/m", "property": "dielectric response", "method": {"name": "r²SCAN+U (U = 2.5 eV on Fe) finite displacements for the vibrations and the Born charges, by forces and Berry phases, and HSE06 perturbation theory for the electronic permittivity, at 0 K, in its magnetic order and averaged over that order's domains", "program": "dft", "known_error": "In our tests of this method on magnetic insulators in which HSE06 gave a value, most of them with a U, the electronic permittivity was typically 5% from the measured one (12 crystals, whose mean errors reached 10%), and the static one typically 7% (15, many measured at room temperature, whose mean errors reached 21%)."}, "notes": ["Perturbation theory here doesn't take r²SCAN with spin, so the electronic permittivity is HSE06's, on the same structure.", "The indices and the reflectance, at normal incidence, hold well below the gap and above the vibrations, and the polarisability is by Clausius and Mossotti's relation. A single permittivity is a mean over directions, and the single index and the reflectance follow from the mean electronic permittivity. The principal indices are listed lowest first, and the birefringence is their spread.", "Tensors have x along a and y in the plane of a and b, and a Born tensor is that of the atom at its site's listed position, with a row for each direction of the field. An element's sites are numbered in the structure's order.", "The listed frequencies are harmonic, at Γ and transverse, with each degenerate set given once. Stability away from Γ wasn't calculated.", "The remaining notes are on the crystal's structure and ground state.", "In our tests on oxides, the gap in r²SCAN with a U missed measured ones by 0.5 eV on average, and was about as often too wide as too narrow.", "r²SCAN+U can choose the wrong magnetic order, or give one to a crystal that really has none.", "With a U, an order of the d orbitals can distort a crystal far more than it really does."], "values": {"static_permittivity": 9.02, "electronic_permittivity": 3.16, "ionic_permittivity": 5.86, "refractive_index": 1.78, "principal_refractive_indices": [1.757, 1.776, 1.796], "birefringence": 0.038, "reflectance_below_the_gap": 0.078, "electronic_polarisability_Å3_per_formula_unit": 9.23, "static_permittivity_tensor": [[7.43, 0, 0.33], [0, 11.4, 0], [0.33, 0, 8.19]], "electronic_permittivity_tensor": [[3.11, 0, 0.03], [0, 3.22, 0], [0.03, 0, 3.14]], "born_charges_e": [{"site": "Fe", "mean": 2.46, "tensor": [[2.34, 0, -0.13], [0, 2.66, 0], [-0.01, 0, 2.37]]}, {"site": "B1", "mean": 2.57, "tensor": [[2.61, 0, -0.06], [0, 2.53, 0], [0.11, 0, 2.56]]}, {"site": "B2", "mean": 2.52, "tensor": [[2.56, 0, 0.06], [0, 2.42, 0], [-0.15, 0, 2.59]]}, {"site": "B3", "mean": 2.6, "tensor": [[2.4, 0.05, 0.24], [-0.02, 2.68, -0.09], [0.26, 0.06, 2.71]]}, {"site": "O1", "mean": -1.83, "tensor": [[-2.22, 0, -0.13], [0, -2.11, 0], [-0.04, 0, -1.17]]}, {"site": "O2", "mean": -1.84, "tensor": [[-1.33, 0, 0.43], [0, -2.11, 0], [0.33, 0, -2.07]]}, {"site": "O3", "mean": -1.89, "tensor": [[-2.2, 0, 0.25], [0, -1.41, 0], [0.27, 0, -2.06]]}, {"site": "O4", "mean": -1.78, "tensor": [[-1.19, 0.26, -0.02], [0.18, -1.8, 0.44], [0.05, 0.27, -2.33]]}, {"site": "O5", "mean": -1.81, "tensor": [[-2.09, 0.12, -0.42], [0.25, -1.86, 0.37], [-0.57, 0.37, -1.49]]}], "infrared_active_frequencies_cm-1": [164, 181, 252, 279, 315, 333, 388, 448, 459, 523, 534, 550, 553, 613, 633, 665, 695, 699, 701, 723, 741, 780, 801, 864, 963, 1028, 1043, 1058, 1077, 1088, 1139, 1146, 1189], "permittivity_that_each_adds": [1.58, 0.72, 0.43, 0.02, 0.0, 0.01, 0.0, 0.04, 0.0, 0.0, 0.01, 0.19, 0.0, 0.29, 0.04, 0.26, 0.31, 0.31, 0.01, 0.03, 0.06, 0.2, 0.2, 0.4, 0.0, 0.04, 0.07, 0.0, 0.27, 0.04, 0.25, 0.01, 0.05], "other_optical_frequencies_cm-1": [160, 162, 170, 211, 260, 299, 331, 368, 385, 442, 453, 462, 469, 501, 542, 549, 569, 617, 634, 646, 663, 713, 734, 756, 784, 886, 908, 930, 973, 1028, 1030, 1069, 1133, 1169, 1178, 1181], "highest_polar_longitudinal_frequency_cm-1": 1355}, "structure": {"cell": {"a": 6.322, "b": 5.188, "c": 6.362, "beta": 117.66}, "sites": [["Fe", "2e", 0.2276, 0.25, 0.2258], ["B", "2e", 0.6847, 0.25, 0.9213], ["B", "2e", 0.9188, 0.25, 0.6817], ["B", "4f", 0.296, 0.5002, 0.7056], ["O", "2e", 0.1922, 0.25, 0.756], ["O", "2e", 0.7569, 0.25, 0.1924], ["O", "2e", 0.913, 0.25, 0.9104], ["O", "4f", 0.1913, 0.5228, 0.452], ["O", "4f", 0.4488, 0.5233, 0.1874]], "relaxed_in": "r²SCAN+U (U = 2.5 eV on Fe)", "starting_structure": "a calculated one from the Materials Project"}, "ground_state": {"method": "r²SCAN+U", "program": "dft", "energy_above_hull_meV_per_atom": 7, "magnetic_order": "antiferromagnetic"}, "notes_on_the_results": {"notes": ["Of the 5.86 that the ions add to the mean permittivity, 1.58 comes from the vibration at 164 cm⁻¹ (kinetic energy 54% O and 43% Fe) and 0.72 from that at 181 cm⁻¹ (70% Fe and 23% O). The polar vibrations' mean frequency, weighted by what each adds and taken over inverse squares, is 250 cm⁻¹.", "The lowest optical vibration's kinetic energy is 83% Fe and 13% O, and the highest one's 52% O and 48% B.", "The structure's symmetry forbids piezoelectricity.", "A comparison in PBEsol, with a U of 3.5 eV on Fe, on the crystal relaxed again, gave no result. One of its runs stopped before its end. That relaxation, and any run in PBEsol with phonons or Berry phases, count in this record's times, but not in its values.", "The remaining notes are on the crystal's structure and ground state.", "The crystal's structure is within 0.1 Å of space group Cmcm.", "The crystal's relaxation began in space group Cmcm with 24 atoms in the primitive cell, and didn't keep that symmetry."]}, "run_times": {"this_property": ["r²SCAN+U finite-difference Γ-point phonons with their ground state (48 atoms, 32 k-points, spin-polarised): 1.7 h on 16 vCPUs (AMD EPYC).", "r²SCAN+U single point with Berry-phase polarisation, 73 runs (48 atoms, 48 k-points, spin-polarised): 43 to 80 s each on 16 vCPUs, summing to 76 min.", "HSE06 single point (48 atoms, 12 k-points, spin-polarised): 28 min on 16 vCPUs (AMD EPYC).", "HSE06 DFPT permittivity and Born charges with their ground state (48 atoms, 12 k-points, further k-points of its own for the field's response, spin-polarised): 11 min on 32 vCPUs (AMD EPYC).", "PBEsol+U single point, 2 runs (48 atoms, 32 k-points, spin-polarised): 16 to 29 s each on 16 vCPUs (AMD EPYC).", "PBEsol+U search for the lowest filling of the orbitals (48 atoms, 12 k-points, spin-polarised, light settings): 2.0 min on 4 vCPUs (AMD EPYC).", "PBEsol+U relaxation, 2 runs (48 atoms, spin-polarised): 35 s (32 k-points, 8 steps) and 44 s (108 k-points, 2 steps) on 16 vCPUs (AMD EPYC).", "PBEsol+U single point with band energies, 2 runs (48 atoms, 108 k-points, spin-polarised): 34 s (bands at 29 k-points) and 81 s (bands at 133 k-points) on 16 vCPUs (AMD EPYC).", "PBEsol+U DFPT Γ-point phonons, permittivity and Born charges with their ground state, unfinished (48 atoms, 32 k-points, spin-polarised): 2.6 h on 16 vCPUs (AMD EPYC).", "Together these used 104 vCPU-hours."]}}